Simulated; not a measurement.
{"formula": "Sc6Mg2Fe", "space_group": "Amm2", "property": "electric field gradients and quadrupole couplings", "method": {"name": "r²SCAN", "program": "dft", "known_error": "In our tests on 74 crystals, none a known magnet or with a U, 83 quadrupole couplings lay typically 10% from the measured ones, but small ones can be far off, and in four salts with nearly degenerate d orbitals Fe's Mössbauer splittings were mostly 1.6 to 3 times too large."}, "notes": ["The gradients are for atoms at rest. Vzz is the tensor's principal value of largest size. A coupling is the size of eQVzz/h, for the isotope's tabulated quadrupole moment Q (Stone, IAEA, INDC(NDS)-0833, 2021). A site's number counts its element's sites in the structure's order.", "The gradients are those of the magnetic state, whose order, uneven filling of the orbitals or slight distortion can give a site a gradient or an asymmetry that the structure's symmetry forbids. Where it makes a site's atoms differ, the largest is given. An NQR line leaves out the hyperfine field of that order, which would split it.", "The remaining notes are on the crystal's structure and ground state.", "r²SCAN puts the magnetic metals Cr, Fe and Co too low in energy beside many of their compounds, so one that has been made can seem unstable, most of all where that element is among its competing phases.", "r²SCAN can give a metal moments that are too large, or that the real one lacks, and can choose the wrong order."], "caution": "Some of these results are doubtful; see the notes after them.", "values": {"sites": {"Sc1": {"Vzz_1e21_V_per_m2": 1.76, "asymmetry": 0.06, "Vzz_axis": "along b", "isotope": "45Sc", "quadrupole_coupling_size_MHz": 9.37, "highest_NQR_line_MHz": 2.01}, "Sc2": {"Vzz_1e21_V_per_m2": -2.02, "asymmetry": 0.58, "Vzz_axis": "along a (towards a neighbouring Sc)", "isotope": "45Sc", "quadrupole_coupling_size_MHz": 10.8, "highest_NQR_line_MHz": 2.23}, "Sc3": {"Vzz_1e21_V_per_m2": -0.87, "asymmetry": 0.88, "Vzz_axis": "at 40° to its shortest bond (to Fe)", "isotope": "45Sc", "quadrupole_coupling_size_MHz": 4.63, "highest_NQR_line_MHz": 0.908}, "Sc4": {"Vzz_1e21_V_per_m2": 1.42, "asymmetry": 0.01, "Vzz_axis": "at 84° to its shortest bond (to Fe)", "isotope": "45Sc", "quadrupole_coupling_size_MHz": 7.56, "highest_NQR_line_MHz": 1.62}, "Mg": {"Vzz_1e21_V_per_m2": 1.38, "asymmetry": 0.45, "isotope": "25Mg", "quadrupole_coupling_size_MHz": 6.64, "highest_NQR_line_MHz": 1.92}, "Fe": {"Vzz_1e21_V_per_m2": -2.04, "asymmetry": 0.14}}}, "structure": {"cell": {"a": 3.424, "b": 14.386, "c": 8.465}, "sites": [["Sc", "2a", 0, 0, 0], ["Sc", "2b", 0.5, 0, 0.3511], ["Sc", "4d", 0, 0.1152, 0.616], ["Sc", "4e", 0.5, 0.1813, 0.9253], ["Mg", "4d", 0, 0.1707, 0.242], ["Fe", "2b", 0.5, 0, 0.7624]], "relaxed_in": "r²SCAN", "starting_structure": "a calculated one from the Alexandria database"}, "ground_state": {"method": "r²SCAN", "program": "dft", "energy_above_hull_meV_per_atom": 98, "magnetic_order": "ferrimagnetic"}, "notes_on_the_results": {"notes": ["At Mg and Fe, a coarser mesh of k-points may change the gradient by up to a quarter, or by 0.04 × 10²¹ V/m² where it is small.", "Where the asymmetry is near 1, Vzz's sign and axis say little."]}, "run_times": {"this_property": ["r²SCAN single point with electric field gradients, 2 runs (9 atoms, spin-polarised): 1.7 min (1,008 k-points) and 3.8 min (1,872 k-points) on 16 vCPUs."]}}